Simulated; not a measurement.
{"formula": "Ba2Pd4Ge3Sb", "space_group": "P-4m2", "property": "relaxed structure and formation energy", "method": {"name": "r²SCAN", "program": "dft", "known_error": "On alloys and other crystals with few anions or none in our tests, it missed measured formation enthalpies by 0.05 eV per atom and volumes by 1.5% on average. Its competing phases and elements may have used any of our builds. Put on one zero, their energies agreed within 0.13 meV per atom in nine of ten, but about one magnetic run in fifty ended in another state."}, "notes": ["A learned potential took the relaxation's first steps, and DFT finished it. No distortion of lower symmetry was looked for, except any that an order of spins or orbitals brings, so the crystal may be unstable against one.", "The values with spin–orbit coupling rest on a further run, with no atom moved. All the others leave it out.", "The hull is built from a list of measured and predicted phases of these elements, in the same method. Most of those were relaxed by a learned potential and then loosely by DFT, which in a few left the potential's cell as it was.", "In our tests the cohesive energies of 22 transition metals missed by 0.4 eV per atom on average, and a compound carries its elements' errors in proportion.", "The states at the Fermi level are averaged over about 0.1 eV.", "A label such as Pd1 counts that element's sites, in the structure's order.", "Our list of phases has no other structure of this formula, so none was compared."], "structure": {"cell": {"a": 4.621, "c": 10.286}, "sites": [["Ba", "2g", 0, 0.5, 0.2471], ["Pd", "1a", 0, 0, 0], ["Pd", "1b", 0.5, 0.5, 0], ["Pd", "2g", 0, 0.5, 0.6348], ["Ge", "1c", 0.5, 0.5, 0.5], ["Ge", "2g", 0, 0.5, 0.8904], ["Sb", "1d", 0, 0, 0.5]], "relaxed_in": "r²SCAN", "before_relaxation": {"source": "a calculated one from the Alexandria database", "space_group": "P-4m2", "cell": {"a": 4.613, "c": 10.546}, "sites": [["Ba", "2g", 0, 0.5, 0.2462], ["Pd", "1a", 0, 0, 0], ["Pd", "1b", 0.5, 0.5, 0], ["Pd", "2g", 0, 0.5, 0.6352], ["Ge", "1c", 0.5, 0.5, 0.5], ["Ge", "2g", 0, 0.5, 0.8876], ["Sb", "1d", 0, 0, 0.5]]}}, "values": {"formation_energy_eV_per_atom": -0.708, "energy_above_hull_meV_per_atom": 55, "cohesive_energy_eV_per_atom": 4.17, "band_gap_eV": 0.0, "states_at_fermi_level_per_eV_per_atom": 0.52, "unenhanced_sommerfeld_coefficient_mJ_per_K2_per_mol_of_atoms": 1.23, "density_g_per_cm3": 7.86, "volume_Å3_per_atom": 21.97, "magnetic_order": "none", "formation_energy_with_spin_orbit_eV_per_atom": -0.705, "band_gap_with_spin_orbit_eV": 0.0, "states_at_fermi_level_with_spin_orbit_per_eV_per_atom": 0.52, "dimensions_of_bonding": 3, "is_polar": false, "nearest_neighbours_Å": {"Pd–Ge": 2.57, "Pd–Sb": 2.69, "Ba–Pd": 3.43}, "neighbours": {"Ba": "8 Pd (4 at 3.43 and 4 at 3.49 Å), 7 Ge (2 at 3.48, 4 at 3.56 and 1 at 3.67 Å) and 2 Sb at 3.48 Å", "Pd1 and Pd2": "4 Ge at 2.57 Å, 4 Pd at 3.27 Å and 4 Ba at 3.43 Å", "Pd3": "3 Ge (1 at 2.63 and 2 at 2.69 Å), 2 Sb at 2.69 Å and 4 Ba at 3.49 Å", "Ge1": "4 Pd at 2.69 Å, 4 Sb at 3.27 Å and 4 Ba at 3.48 Å [distorted cuboctahedron]", "Ge2": "5 Pd (4 at 2.57 and 1 at 2.63 Å) and 5 Ba (4 at 3.56 and 1 at 3.67 Å)", "Sb": "4 Pd at 2.69 Å, 4 Ge at 3.27 Å and 4 Ba at 3.48 Å"}, "shortest_distances_of_other_pairs_Å": {"Ge–Ge": 3.97}, "lowest_mixture_of_other_formulas": [{"formula": "BaPd2Ge2", "space_group": "Cmcm", "share_of_atoms": 0.375, "formation_energy_eV_per_atom": -0.717, "structure_is_from": "Alexandria"}, {"formula": "Pd2Ge", "space_group": "P-62m", "share_of_atoms": 0.3, "formation_energy_eV_per_atom": -0.522, "structure_is_from": "the Materials Project"}, {"formula": "Ba5Sb4", "space_group": "Cmce", "share_of_atoms": 0.225, "formation_energy_eV_per_atom": -1.313, "structure_is_from": "the Materials Project"}, {"formula": "PdGe", "space_group": "Pnma", "share_of_atoms": 0.1, "formation_energy_eV_per_atom": -0.418, "structure_is_from": "the Materials Project"}], "energy_above_that_mixture_meV_per_atom": 55}, "notes_on_the_results": {"notes": ["The formation energy is relative to bcc Ba, fcc Pd (ferromagnetic in r²SCAN, unlike the real metal; the moments lower that metal by about 10 meV per Pd atom), diamond Ge and rhombohedral Sb.", "No lower state came from starting with parallel or opposed spins."]}, "run_times": {"relaxation_and_ground_state": ["The learned potential PET-MAD, first guess at the structure, which DFT may not use (10 atoms): 12 s on 4 vCPUs (AMD EPYC).", "r²SCAN single point, 11 runs: from 11 s (10 atoms, 144 k-points, spin-polarised, light settings) to 38 s (20 atoms, 72 k-points, spin-polarised, light settings) on 4 vCPUs (AMD EPYC), summing to 3.9 min.", "r²SCAN single point (20 atoms, 72 k-points, spin-polarised, light settings): 21 s on 16 vCPUs (AMD EPYC).", "r²SCAN relaxation, 2 runs (10 atoms, 6 steps): 15 s (192 k-points) and 22 s (384 k-points) on 16 vCPUs (AMD EPYC).", "r²SCAN single point with band energies (10 atoms, 196 k-points, bands at 121 k-points): 19 s on 16 vCPUs (AMD EPYC).", "r²SCAN single point with density of states (10 atoms, 147 k-points, 1,176-point k-mesh for the density of states): 21 s on 16 vCPUs (AMD EPYC).", "r²SCAN+SOC single point with density of states (10 atoms, 147 k-points, 1,176-point k-mesh for the density of states): 54 s on 16 vCPUs (AMD EPYC).", "Together these used 57 vCPU-minutes."]}}